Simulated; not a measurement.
{"formula": "Y6WO12", "space_group": "R-3", "property": "electric field gradients and quadrupole couplings", "method": {"name": "r²SCAN", "program": "dft", "known_error": "In our tests on 74 crystals, 83 quadrupole couplings of various elements lay typically 10% from the measured ones, and within 25% four times in five, though small ones can be far off."}, "notes": ["The gradients are for atoms at rest. Vzz is the tensor's principal value of largest size. A coupling is the size of eQVzz/h, for the isotope's tabulated quadrupole moment Q (Stone, IAEA, INDC(NDS)-0833, 2021). A site's number counts its element's sites in the structure's order.", "Spin–orbit coupling is left out, which can move the gradients at and beside W. In our tests it moved some heavy elements' by next to nothing, and Bi's in Bi₂Se₃ by over half.", "We haven't compared a gradient at W with measurement, so the known error doesn't cover it.", "The remaining notes are on the crystal's structure and ground state.", "In a wide-gap oxide of Ti, V, Nb, Ta, Mo or W, the gap in r²SCAN is typically 0 to 15% below the measured edge of absorption, by our tests."], "caution": "Some of these results are doubtful; see the notes after them.", "values": {"sites": {"Y": {"Vzz_1e21_V_per_m2": -13.5, "asymmetry": 0.39}, "W": {"Vzz_1e21_V_per_m2": 15.8, "asymmetry": 0.0}, "O1": {"Vzz_1e21_V_per_m2": 2.42, "asymmetry": 0.9, "Vzz_axis": "at 88° to its shortest bond (to Y)", "isotope": "17O", "quadrupole_coupling_size_MHz": 1.5, "highest_NQR_line_MHz": 0.402}, "O2": {"Vzz_1e21_V_per_m2": 1.1, "asymmetry": 0.78, "Vzz_axis": "at right angles to c", "isotope": "17O", "quadrupole_coupling_size_MHz": 0.681, "highest_NQR_line_MHz": 0.187}}}, "structure": {"cell": {"a": 9.762, "c": 9.323}, "sites": [["Y", "18f", 0.0419, 0.2546, 0.6439], ["W", "3a", 0, 0, 0], ["O", "18f", 0.0318, 0.2234, 0.4002], ["O", "18f", 0.0377, 0.1825, 0.8878]], "relaxed_in": "r²SCAN", "starting_structure": "a measured one from the Crystallography Open Database"}, "ground_state": {"method": "r²SCAN", "program": "dft", "energy_above_hull_meV_per_atom": 0, "magnetic_order": "none"}, "notes_on_the_results": {"notes": ["By Löwdin's projections, O1's p orbital along the axis of Vzz holds 1.65 electrons, and the two across it 1.68 each on average; O2's p orbital along the axis of Vzz holds 1.64 electrons, and the two across it 1.67 each on average. These counts move charge from anions to cations, so they compare only between sites with like neighbours, and to about 0.03 electron. So small an imbalance says little about the gradient.", "Where the asymmetry is near 1, Vzz's sign and axis say little."]}, "run_times": {"this_property": ["r²SCAN single point with electric field gradients (19 atoms, 160 k-points): 18 s on 4 vCPUs (Intel Xeon).", "r²SCAN single point (19 atoms, 160 k-points): 27 s on 4 vCPUs (Intel Xeon).", "Together these used 3.0 vCPU-minutes."]}}